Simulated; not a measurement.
{"formula": "CuP2", "space_group": "P2_1/c", "property": "an insulator's quasiparticle gap, with spin–orbit coupling", "method": {"name": "G₀W₀ with spin–orbit coupling, starting from the crystal as relaxed in r²SCAN", "program": "dft", "run_in": "G₀W₀ with spin–orbit coupling", "as_run": ["G₀W₀ from r²SCAN, by the DFT code, on the structure that r²SCAN relaxed in the DFT code, with the screening's full dependence on frequency and without phonons. Each band edge is then moved as spin–orbit coupling moves it in r²SCAN."], "by_quantity": ["band gap, least direct gap: G₀W₀ from r²SCAN, plus r²SCAN's shift by spin–orbit coupling"], "in_general": "One step of many-body perturbation theory corrects the band edges, usually r²SCAN's. With elements beyond Ni, each then moves as spin–orbit coupling moves it in r²SCAN. Excitons and phonons are left out. On 23 heavy-atom crystals it missed measured gaps by 0.2 eV on average and 0.9 at worst, mostly too wide. Beyond those, CsF's was 0.8 too narrow. Those tests extrapolated the basis, where this calculation takes the DFT code's correction for it, and their errors needn't hold where compact d or f levels form a band edge. The DFT code calculates the quasiparticle levels, and r²SCAN's with and without the coupling. Our own scripts extrapolate the first in k-points, apply the DFT code's correction for the incomplete basis, interpolate them onto the crystal's denser bands, and add the coupling's effect.", "caveats": ["No parameter was fitted to measurement, but r²SCAN is G₀W₀'s usual start here because it came nearest to measured gaps in tests, which may have included this crystal."]}, "notes": ["G₀W₀ from r²SCAN, by the DFT code, on the structure that r²SCAN relaxed in the DFT code, with the screening's full dependence on frequency and without phonons. Each band edge is then moved as spin–orbit coupling moves it in r²SCAN."], "caution": "Some of these results are doubtful; see the notes after them.", "structure": {"cell": {"a": 5.769, "b": 4.793, "c": 7.506, "beta": 112.53}, "sites": [["Cu", "4e", 0.1459, 0.0398, 0.42], ["P", "4e", 0.2448, 0.7202, 0.6996], ["P", "4e", 0.4072, 0.1164, 0.0807]], "relaxed_in": "r²SCAN", "starting_structure": "a measured one from the Crystallography Open Database"}, "values": {"band_gap_by_G₀W₀_plus_r²SCAN's_shift_by_spin–orbit_coupling_in_eV": 1.44, "least_direct_gap_by_G₀W₀_plus_r²SCAN's_shift_by_spin–orbit_coupling_in_eV": 1.46, "excess_of_the_least_direct_gap_over_the_band_gap_by_G₀W₀_plus_r²SCAN's_shift_by_spin–orbit_coupling_in_eV": 0.02}, "notes_on_the_results": {"notes": ["Band gap in G₀W₀, with spin–orbit coupling: 1.44 eV, indirect, from a point near k = (0.02, 0, −0.25) to a point near k = (0.07, 0, 0.19). At their nearest, the two edges' k-points lie 0.10 Å⁻¹ apart. The least direct gap is 1.46 eV, at a point near k = (0, 0, 0.19). Other k-points, in another valley or along a flat band, lie so near an edge in energy that whether the gap is direct is too close to tell. Here k is in the reciprocal axes of the conventional cell. Without the coupling the band gap is 1.44 eV. The steps and the error that follow are of that gap.", "In r²SCAN, G₀W₀'s two edge states lie 1.00 eV apart. With bare exact exchange in place of r²SCAN's exchange and correlation they would lie 6.8 eV apart, so screening takes back 5.4 eV. The quasiparticles' weights Z are 0.75 at the top and 0.76 at the bottom.", "Convergence: 64 k-points, with the screening and the empty bands cut off at 100 eV, give an unconverged 1.27 eV between the final edge states. Extrapolating the mesh, from 32 and 64 points, changes that by 0.00 eV. The DFT code's own correction for the incomplete basis, taken from two further runs on that finer mesh, one without it and one with it and with the program's own choice of bands and screening cutoff, changes those states' separation by +0.17 eV. An edge lies between the mesh's points, where the correction is interpolated. The numerical error is about ±0.25 eV, mostly from the basis. That error's share from the basis isn't measured for this crystal, but is taken as 40% of the correction, and at least 0.25 eV.", "The compact d levels of Cu converge very slowly with the basis in GW, so where they form a band edge, the gap rests on the DFT code's correction for that basis, and may be off by a few tenths of an eV."], "on_the_method": {"caveats": ["The compact d levels of Cu converge very slowly with the basis in GW, so where they form a band edge, the gap rests on the DFT code's correction for that basis, and may be off by a few tenths of an eV.", "An edge lies between the mesh's points, where the correction is interpolated. The numerical error is about ±0.25 eV, mostly from the basis. That error's share from the basis isn't measured for this crystal, but is taken as 40% of the correction, and at least 0.25 eV."], "uncertainty_of_the_calculation": {"band gap": "0.25 eV"}}}, "run_times": {"this_calculation": ["G₀W₀@r²SCAN quasiparticle energies with their ground state, 2 runs (12 atoms, 493 bands, 100 eV screening cutoff): 18 s (32 k-points) and 64 s (64 k-points) on 16 vCPUs.", "G₀W₀@r²SCAN quasiparticle energies without the basis correction, with their ground state (12 atoms, 64 k-points, 493 bands, 100 eV screening cutoff): 53 s on 16 vCPUs (Intel Xeon).", "G₀W₀@r²SCAN quasiparticle energies with the basis correction, with their ground state (12 atoms, 64 k-points, 322 bands, 100 eV screening cutoff): 56 s on 16 vCPUs (Intel Xeon).", "r²SCAN single point with band energies, 2 runs (12 atoms, 48 k-points): 8 s (bands at 5 k-points) and 9 s (bands at 22 k-points) on 4 vCPUs (AMD EPYC).", "r²SCAN+SOC single point with band energies (12 atoms, 48 k-points, with a search for the band edges over many further k-points): 23 s on 16 vCPUs (Intel Xeon).", "Together these used 58 vCPU-minutes."]}}